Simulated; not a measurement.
{"formula": "SrCa2Zn2Si2", "space_group": "R-3m", "property": "electric field gradients and quadrupole couplings", "method": {"name": "r²SCAN+rVV10", "program": "dft", "known_error": "In our tests on 74 crystals, 83 quadrupole couplings of various elements lay typically 10% from the measured ones, and within 25% four times in five, though small ones can be far off."}, "notes": ["The gradients are for atoms at rest. Vzz is the tensor's principal value of largest size. A coupling is the size of eQVzz/h, for the isotope's tabulated quadrupole moment Q (Stone, IAEA, INDC(NDS)-0833, 2021)."], "caution": "Some of these results are doubtful; see the notes after them.", "values": {"sites": {"Sr": {"Vzz_1e21_V_per_m2": -0.85, "asymmetry": 0.0, "isotope": "87Sr", "quadrupole_coupling_size_MHz": 6.27, "highest_NQR_line_MHz": 1.05}, "Ca": {"Vzz_1e21_V_per_m2": -0.03}, "Zn": {"Vzz_1e21_V_per_m2": 9.52, "asymmetry": 0.0, "Vzz_axis": "along c", "isotope": "67Zn", "quadrupole_coupling_size_MHz": 28.1, "highest_NQR_line_MHz": 8.43}, "Si": {"Vzz_1e21_V_per_m2": 0.24, "asymmetry": 0.0}}}, "structure": {"cell": {"a": 4.193, "c": 35.89}, "sites": [["Sr", "3a", 0, 0, 0], ["Ca", "6c", 0, 0, 0.119], ["Zn", "6c", 0, 0, 0.3978], ["Si", "6c", 0, 0, 0.27]], "relaxed_in": "r²SCAN+rVV10", "starting_structure": "a calculated one from the Alexandria database"}, "ground_state": {"method": "r²SCAN+rVV10", "program": "dft", "energy_above_hull_meV_per_atom": 61, "magnetic_order": "none"}, "notes_on_the_results": {"notes": ["At Sr, Ca and Si, a coarser mesh of k-points may change the gradient by up to a quarter, or by 0.04 × 10²¹ V/m² where it is small.", "At Ca the asymmetry comes out as 0.00, and 43Ca's coupling and highest NQR line as 0.025 and 0.005 MHz. Only Vzz is given as a value, and it shows only that the gradient is near zero, since in a metal so small a one may be mostly the k-mesh's noise."]}, "run_times": {"this_property": ["r²SCAN+rVV10 single point with electric field gradients, 2 runs (7 atoms): 11 s (1,323 k-points) and 14 s (2,700 k-points) on 16 vCPUs (AMD EPYC)."]}}